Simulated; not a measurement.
{"property": "binding of a point defect to a dislocation", "host": "AlP", "host_structure": "zinc-blende", "dislocation": "30° Shockley partial", "burgers_vector": "1/6⟨112⟩, 2.24 Å long", "line": "⟨110⟩", "glide_plane": "{111}", "core": "Al core", "form": "glide set, with its core atoms paired along the line", "defect": "S in place of P", "series": ["Substitutes for P, and its vacancy, at the 30° Shockley partial (Al core) in AlP, by defect", "S in place of P at the dislocations of AlP, by dislocation"], "definition": "The defect's energy in the perfect crystal less that at its best place found at the core, each over the same cell without it, so that a positive value means attraction. The defect is defined by the atoms added and removed, and may take any shape. The main value has the Fermi level 55% of the way up each method's own gap, which is about as near to the middle as the clean cores stay neutral in HSE06, and on each side the charge that HSE06 makes stable there, among those found. The cores' own bands keep their filling.", "cell": "A periodic cell of 576 atoms, 15.5 Å long along the line, has two straight dislocations of opposite sign, joined by a ribbon of intrinsic stacking fault. Each lies 19 Å from the nearest other, and the cell was strained to cancel its mean stress, except along the line. The two cores are chemically unlike, and can carry opposite charges, which shifts each one's electrostatic potential. One dislocation takes the defect.", "method": "Plane-wave PAW DFT in our DFT code, at 0 K, with no vibrations or spin–orbit coupling. Every run has a cutoff of 330 eV (the middle of its fade, and below the program's default for many elements) and Gaussian smearing of 0.01 eV. r²SCAN relaxed the structures, at its own lattice. The values in HSE06 and a dielectric-dependent r²SCAN hybrid (13.6% exact exchange, which is 1/ε∞ in r²SCAN) are single points on those. Each supercell's energy follows our DFT code's search for lower electronic states, magnetic ones included. The reference is a perfect supercell of 576 atoms with the same length along the line. Forces are under 0.02 eV/Å, at the k-point (¼, ¼, ¼). Charged cells have Kumagai and Oba's correction, with r²SCAN's static permittivity (a mean of 9.5), and the two cells are aligned by the potential at the atoms farthest from the cores. A charge counts only where our own test finds its carriers bound to the defect, and not spread through the cell or along a core. A carrier that only a hybrid's own relaxation would trap is missed.", "search": "At the core the learned potential PET-MAD made 68 relaxations, from unlike sites and from random leaps. At each charge of the main search another learned potential relaxed 48 starts. DFT relaxed 19 structures: the lowest of those and some sites picked for their strain or bonding, and at other charges its own lowest and some with a bond opened. The perfect crystal was searched likewise, with 3 in DFT.", "known_errors": "This kind of calculation missed its small check against measurements. In Si, r²SCAN binds neutral O 44% and neutral B 90% more strongly than measured, and neutral Au 53% more weakly, though measurements average over sites. A weaker check of sites, mostly against images of nitride alloys, passed with 9 of 10: in eight cases in GaN, AlN and diamond (four from one experiment) r²SCAN puts the solute on the observed side of the core, as its size alone would, and in GaN it picks the dislocation that gathers more Al, but not the one that gathers more Mg. Binding energies in other hosts, and the charge levels, are unchecked. In 15 repeats, a cell with 1.8 times the atoms changed r²SCAN's binding by 0.025 eV (3%) on average, and by up to 0.08 eV (20%) for a charged dopant in GaAs. In 5, a longer line changed it by 0.016 eV (1%) on average. In 29 random cases, two searches from different seeds, one twice as wide and neither with exchanges of atoms, gave main values within 0.05 eV in 25. For a vacancy and an interstitial in SiC they differed by 0.6 and 0.7 eV (19 and 66%). In 6 cases the energy at some charge differed by over 0.1 eV, so the other charges and the levels are less sure. On 67 bindings in 14 semiconductors, r²SCAN in VASP differed by 0.024 eV (2%) on average, and at most by 0.18 eV (43%), for Cu in InP. That leaves out five in which VASP ended in another spin state, and those in which it gave no value. In 58 tests of r²SCAN, PBEsol and RPBE on small cells, these settings gave forces within 0.5% of those at 600 eV with the default cores.", "doubts": ["A charged defect's binding here includes the electrostatic potential of a charged line, which depends on the distance to the other core, and in a real crystal on its screening.", "Some of these results are doubtful; see the notes after them."], "charge": {"at_the_core": 1, "in_the_perfect_crystal": 1}, "binding_energy_eV": {"r²SCAN": 0.46, "HSE06": 0.47, "dielectric-dependent r²SCAN hybrid": 0.47}, "agreement": "All find attraction. They span 0.01 eV, or 2% of their mean size.", "by_charge": {"+2": {"r²SCAN at the core": "4 Al at 2.36–2.43 Å, 1.0 μB, but not stable while the clean core is neutral, so the core itself may hold these carriers", "r²SCAN in the perfect crystal": "not calculated"}, "+1": {"r²SCAN at the core": "4 Al at 2.36–2.42 Å, 0.0 μB", "r²SCAN in the perfect crystal": "4 Al at 2.44 Å, 0.0 μB", "binding_eV": {"r²SCAN": 0.46, "HSE06": 0.47}}, "0": {"r²SCAN at the core": "changes the other dislocation's bonds, probably by passing carriers to it", "r²SCAN in the perfect crystal": "leaves electrons in a band"}, "−1": {"r²SCAN at the core": "changes the other dislocation's bonds, probably by passing carriers to it", "r²SCAN in the perfect crystal": "leaves electrons in a band"}}, "charge_levels": {"about": "Transitions between the charges that count, in eV above the perfect crystal's valence edge, so with no shallow, hydrogen-like ones. HSE06 has only the charges that r²SCAN makes stable, or nearly so, in or near its gap, at the core or in the crystal. The core's are given only within the window in which the clean core stays neutral, as judged by the clean array's bands and by opening a bond to trap two carriers. Here it's narrowed by a deeper trap, which separate runs found by relaxing a guest's charged form without the guest.", "r²SCAN": {"crystal's_gap": 1.92, "in_the_perfect_crystal": "none found", "window": [1.04, 1.85], "at_the_core": "none found", "binding_eV_with_the_Fermi_level_at_the_window's_ends": [0.46, 0.46]}, "HSE06": {"crystal's_gap": 2.28, "in_the_perfect_crystal": "none found", "window": [1.26, 2.28], "at_the_core": "none found", "binding_eV_with_the_Fermi_level_at_the_window's_ends": [0.47, 0.47]}}, "by_place": {"about": "r²SCAN's binding at each unlike place that it relaxed, with the charge +1 there and in the perfect crystal.", "columns": ["x from the core's middle (Å)", "y", "the clean site's volume (% over the crystal's)", "nearest atoms", "binding (eV)"], "rows": [[0.1, 2.9, -1.4, "4 Al at 2.36–2.42 Å", 0.46], [0.1, 2.9, -0.7, "4 Al at 2.37–2.43 Å", 0.45], [-2.0, -0.5, -1.2, "4 Al at 2.38–2.45 Å", 0.38], [-1.8, -0.4, 7.1, "4 Al at 2.41–2.49 Å", 0.28], [-1.0, 6.0, -2.1, "4 Al at 2.40–2.43 Å", 0.24], [2.0, -0.4, 8.0, "4 Al at 2.42–2.50 Å", 0.24], [-0.4, -3.6, 4.2, "4 Al at 2.38–2.63 Å", 0.03], [8.5, -10.0, 0.0, "4 Al at 2.44–2.45 Å", -0.01, "between the dislocations"]]}, "structures_in_r²SCAN": {"about": "Of the main states. Atoms are given in Å from the guest, with z along the line, and at the core y normal to {111}. The crystal's nearest neighbours are 2.37 Å apart. A Löwdin charge depends on its basis, and suits only a comparison of the two places.", "clean_core": {"period_ang": 7.75, "in_7.75_ang_of_line": {"rings_of_3_4_5_or_7_atoms": {"5": 3}, "atoms_without_their_four_usual_neighbours": {"Al bonded to 1 Al and 3 P": 2}}, "shortest_and_longest_bonds_ang": {"Al–P": [2.32, 2.46], "Al–Al": [2.59, 2.59]}, "least_and_greatest_bond_angle_deg": [87, 127]}, "at_the_core": {"ang_from_the_core's_middle": 2.9, "side": "the extra half-plane's (compressed)", "clean_site's_Voronoi_volume_percent_over_the_crystal's": -1.4, "clean_site's_neighbours": {"Al": 4}, "electron's_potential_energy_at_the_clean_site_over_the_far_atoms'_eV": 0.45, "nearest_atoms": "4 Al at 2.36–2.42 Å", "ang_off_its_site": 0.02, "host_atoms_that_moved_over_0.3_bonds": 0, "Lowdin_charge_e": -0.22, "moment_added_to_the_cell_muB": 0.0, "charge_correction_eV": 0.08, "atoms": ["S 0.00 0.00 0.00", "Al -1.10 0.71 -1.97", "Al 2.28 0.69 -0.17", "Al -0.02 -2.33 0.63", "Al -1.09 0.75 2.03", "P -3.25 -0.17 -1.76", "P 3.27 -0.19 1.74", "P -1.08 3.05 -1.92", "P 2.25 3.03 -0.13", "P -1.09 3.08 1.94", "P 1.90 -3.28 -0.41", "P 0.05 -0.06 -3.85", "P -3.24 -0.19 2.10", "P 0.05 -0.03 3.89", "P 3.30 -0.16 -2.13", "Al 0.04 -2.28 3.21", "P -2.08 -3.35 0.26"]}, "in_the_perfect_crystal": {"nearest_atoms": "4 Al at 2.44 Å", "ang_off_its_site": 0.0, "host_atoms_that_moved_over_0.3_bonds": 0, "Lowdin_charge_e": -0.24, "moment_added_to_the_cell_muB": 0.0, "charge_correction_eV": 0.08, "atoms": ["S 0.00 0.00 0.00", "Al 2.30 0.81 0.00", "Al -1.15 0.81 1.99", "Al -1.15 0.81 -1.99", "Al 0.00 -2.44 0.00", "P -1.11 3.16 -1.92", "P 3.34 -0.01 1.94", "P -3.35 -0.01 1.92", "P 1.12 -3.15 -1.94", "P 3.34 -0.01 -1.94", "P -1.11 3.16 1.92", "P 2.22 3.16 0.00", "P -3.35 -0.01 -1.92", "P 1.12 -3.15 1.94", "P -2.24 -3.15 0.00", "P 0.01 -0.01 -3.87", "P 0.01 -0.01 3.87"]}}, "notes_on_the_results": {"doubts": ["In HSE06 the clean cell would itself take up charge at that Fermi level, so the neutral line isn't the true reference there."]}, "run_times": ["r²SCAN relaxation of the host alone in the dipole's cell, with a search for lower electronic states, in our DFT code (576 atoms): 26 s on one H100.", "a search of a defect's sites and shapes, with the learned potential PET-MAD, 2 runs (576 atoms): 262 to 264 s each on 16 vCPUs (AMD EPYC 9755).", "r²SCAN relaxation of the defect in the dipole's cell, with a search for lower electronic states, in our DFT code, 19 runs (576 atoms): 25 to 73 s each on one H100.", "relaxations with a learned potential, and not DFT, 7 runs (576 atoms): 4 to 7 s each on one shared H100.", "HSE06 single point of the defect in the dipole's cell, with a search for lower electronic states, in our DFT code, 2 runs (576 atoms): 44 to 46 s each on one H100.", "HSE06 single point of the host alone in the dipole's cell, with a search for lower electronic states, in our DFT code (576 atoms): 45 s on one H100.", "r²SCAN relaxation of carriers that the clean core traps, in the dipole's cell, with a search for lower electronic states, in our DFT code, 2 runs (576 atoms): 24 to 43 s each on one H100.", "HSE06 single point of carriers that the clean core traps, in the dipole's cell, with a search for lower electronic states, in our DFT code (576 atoms): 45 s on one H100.", "dielectric-dependent r²SCAN hybrid single point of the defect in the dipole's cell, with a search for lower electronic states, in our DFT code (576 atoms): 66 s on one H100.", "dielectric-dependent r²SCAN hybrid single point of the host alone in the dipole's cell, with a search for lower electronic states, in our DFT code (576 atoms): 65 s on one H100.", "r²SCAN relaxation of the host alone in the perfect supercell, with a search for lower electronic states, in our DFT code (576 atoms): 24 s on one H100.", "r²SCAN relaxation of the defect in the perfect supercell, with a search for lower electronic states, in our DFT code, 3 runs (576 atoms): 31 to 57 s each on one H100.", "HSE06 single point of the defect in the perfect supercell, with a search for lower electronic states, in our DFT code (576 atoms): 45 s on one H100.", "HSE06 single point of the host alone in the perfect supercell, with a search for lower electronic states, in our DFT code (576 atoms): 44 s on one H100.", "dielectric-dependent r²SCAN hybrid single point of the defect in the perfect supercell, with a search for lower electronic states, in our DFT code (576 atoms): 67 s on one H100.", "dielectric-dependent r²SCAN hybrid single point of the host alone in the perfect supercell, with a search for lower electronic states, in our DFT code (576 atoms): 68 s on one H100."]}